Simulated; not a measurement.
{"formula": "Na2Mg(SO4)2·4H2O", "space_group": "P2_1/c", "property": "large polarons", "method": {"name": "r²SCAN, by Fröhlich's model and Feynman's solution of it, from the band masses, the Born charges and the vibrations at Γ", "program": "dft", "known_error": "In our tests on six simple semiconductors and halides, the electrons' coupling lay within 20% of the value that follows from measurements in five (listed by Devreese, arXiv:cond-mat/0004497) and was half of it in CuCl (whose measured phonon we took from memory), and holes, edges of d or f bands and compounds of Pb, Bi or Po weren't tested."}, "notes": ["Masses are in electron masses, at the polar phonons' energy from each band edge, and α is the Fröhlich coupling. The model leaves out short-range forces, which can trap a carrier whatever its α.", "Here k is in the reciprocal vectors of the cell that is given.", "The remaining notes are on the crystal's structure and ground state.", "The gap in r²SCAN is typically 20 to 30% too narrow, by our tests."], "structure": {"cell": {"a": 5.451, "b": 8.244, "c": 11.077, "beta": 100.17}, "sites": [["Na", "4e", 0.1218, 0.0741, 0.364], ["Mg", "2a", 0, 0, 0], ["H", "4e", 0.2211, 0.6368, 0.3412], ["H", "4e", 0.2322, 0.0527, 0.8175], ["H", "4e", 0.2368, 0.723, 0.0127], ["H", "4e", 0.3294, 0.6997, 0.6381], ["S", "4e", 0.3777, 0.2101, 0.6364], ["O", "4e", 0.1236, 0.5358, 0.3364], ["O", "4e", 0.1789, 0.7116, 0.5758], ["O", "4e", 0.2165, 0.0779, 0.5805], ["O", "4e", 0.3116, 0.1357, 0.0706], ["O", "4e", 0.3566, 0.2284, 0.7684], ["O", "4e", 0.356, 0.6734, 0.8687]], "relaxed_in": "r²SCAN", "starting_structure": "a measured one from the Crystallography Open Database"}, "values": {"electron_frohlich_coupling": 3.19, "electron_polaron_binding_meV": 199, "electron_polaron_mass_m_e": 1.1, "hole_frohlich_coupling": null, "hole_polaron_binding_meV": null, "hole_polaron_mass_m_e": null, "mean_longitudinal_polar_phonon_meV": 59}, "ground_state": {"method": "r²SCAN", "program": "dft", "energy_above_hull_meV_per_atom": 0, "magnetic_order": "none"}, "notes_on_the_results": {"notes": ["ε∞ is 2.23 and ε₀ is 5.50, and 1/ε∞ − 1/ε₀, as a mean over directions, is 0.266. The longitudinal polar modes that screen most lie between 23 and 150 meV. One mean stands for them only roughly.", "Electrons, at Γ: the conductivity mass is 0.53, and α uses ⟨√m⟩² = 0.53. Summed over the polar modes, α is 3.19, and with a mean phonon of 59 meV the length √(ħ/2mω) is 11.0 Å. The polaron is bound by 199 meV, and its mass is 1.1.", "Holes, at a point near k = (0.17, 0, −0.22): by our interpolation, one of their bands is flat, or curves the other way, in some direction, so no mass is given, and the model isn't applied.", "Each band within 0.12 eV of an edge is calculated out to 0.4 Å⁻¹ from it, and interpolated smoothly between the calculated directions. The conductivity mass is from the carriers' mean squared speed in those bands, by Boltzmann's weights. Their kT is set to two fifths of the phonons' energy, so that a parabolic band's current would be carried at that energy.", "For the coupling and the range of masses, a band is taken as a parabola in each direction, which understates α and the polaron's mass where it flattens further out. Where it doesn't reach the phonons' energy, the parabola is fitted where it comes nearest to that, and is rough. In the coupling, a split-off band counts by its Boltzmann factor at 300 K, or is left out if it's over 0.04 eV away and flat in some direction. A polaron's mass is the conductivity mass times the factor that Feynman's whole solution gives for the ellipsoid that best fits its band."]}, "run_times": {"this_property": ["r²SCAN DFPT Γ-point phonons, permittivity and Born charges with their ground state (50 atoms, 24 k-points, further k-points of its own for the field's response): 4.0 min on 16 vCPUs (AMD EPYC).", "r²SCAN single point with band energies, 3 runs (50 atoms, 24 k-points): from 11 s (bands at 1 k-point) to 56 s (bands at 105 k-points) on 16 vCPUs (Intel Xeon), summing to 1.9 min.", "r²SCAN single point with band energies (50 atoms, 24 k-points, bands at 197 k-points): 75 s on 16 vCPUs (Intel Xeon).", "Together these used 1.9 vCPU-hours."]}}